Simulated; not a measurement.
{"formula": "Y2ScPtAu2In3", "space_group": "Amm2", "property": "optical response and colour of a metal", "method": {"name": "r²SCAN", "program": "dft", "known_error": "In our tests on 21 metals, its reflectance near 633 nm missed the measured one by 4 percentage points in the median, but by 19 to 28 in copper, TiN and AuAl₂, and in an earlier test by 38 in VN."}, "notes": ["The spectrum is that of independent particles, without local fields or spin–orbit coupling. The free electrons' damping isn't calculated, but taken as 0.1 eV. The transitions between bands are smeared by 0.1 eV, and their lifetimes, which would smooth peaks and dips, are left out.", "A reflectance is a flat surface's at normal incidence, and the colour is that of its mirror reflection in daylight. They and ε are means over polarisations. The film is free-standing and has that mean ε, and the sunlight is AM1.5G. The sphere is far smaller than the wavelength, and a value for a range is a mean over photon energy. The dip is the lowest clear local minimum from 390 to 750 nm, and its place is only rough.", "r²SCAN puts the filled d bands of Au too high, so any transitions from them begin too low, in a true metal by some tenths of an eV.", "The lowest plasmon is taken as the first energy at which ε₁ rises through zero with an ε₂ under 2, or under 5 if that zero is sharp. The strongest peak of energy loss can lie far higher. Over 8 eV ε₁ often grazes zero, so the plasmon can be many eV wide, and another zero could have counted. Its energy hasn't been tested against measurement."], "values": {"unscreened_plasma_energy_of_free_electrons_eV": 3.6, "least_unscreened_plasma_energy_over_polarisations_eV": 2.38, "polarisation_of_plasmon_and_onset": "along a", "lowest_plasmon_eV": 12.68, "interband_onset_eV": null, "reflectance_percent": {"450 nm": 45, "550 nm": 52, "633 nm": 53, "650 nm": 53}, "permittivity_at_633_nm": {"ε1": 2.6, "ε2": 22}, "dip_in_reflectance": {"wavelength_nm": 440, "reflectance_percent": 45}, "interband_ε2": {"0.5 eV": 17, "0.75 eV": 18, "1 eV": 32, "1.25 eV": 24, "1.5 eV": 24, "2 eV": 21, "3 eV": 13, "5 eV": 7.3}, "colour_CIELAB": {"L*": 77, "a*": -2, "b*": 5, "C*": 6}, "sunlight_absorbed_by_an_opaque_piece_percent": 46, "daylight_through_a_10_nm_film_percent": 23, "width_of_hyperbolic_range_eV": 0.24, "absorption_of_a_small_sphere_in_water_um2_per_um3": {"400 to 700 nm": 15, "700 to 1350 nm": 5.1}, "mean_interband_ε2_from_800_to_2500_nm": 23}, "structure": {"cell": {"a": 3.83, "b": 13.252, "c": 7.681}, "sites": [["Y", "4d", 0, 0.2004, 0], ["Sc", "2a", 0, 0, 0.4032], ["Pt", "2a", 0, 0, 0.7949], ["Au", "4e", 0.5, 0.162, 0.3017], ["In", "2b", 0.5, 0, 0.0609], ["In", "4e", 0.5, 0.1284, 0.6671]], "relaxed_in": "r²SCAN", "starting_structure": "a calculated one from the Open Quantum Materials Database"}, "ground_state": {"method": "r²SCAN", "program": "dft", "energy_above_hull_meV_per_atom": 9, "magnetic_order": "none"}, "notes_on_the_results": {"notes": ["The free electrons' plasma energy is 3.60 eV (5.2 along a, 2.4 along b and 2.4 along c). The plasmon is given for light polarised along a, where the crystal conducts best. That polarisation's ε₁ first rises through zero at 1.17 eV, but with an ε₂ of 16 that is too damped to count as a plasmon. The lowest zero that is sharp, or has little loss, is the plasmon at 12.68 eV.", "Up to 8 eV, the mean ε₂ of the transitions between bands has a local peak of 32 at 1.0 eV. For light polarised along a, the ε₂ of the transitions between bands is already over 1 at 0.3 eV, the lowest energy that is looked at, so no onset is given. A clear window, in which it stays under 1 just above the plasmon, is looked for only where the plasmon lies under 5 eV.", "At 633 nm, by axis, ε is −0.54 + 15i along a, 4.4 + 25i along b and 3.8 + 24i along c. Depending on the polarisation, it reflects 50% along a, 55% along b and 55% along c, a contrast of 5 points.", "The absorption of a small sphere of it in water has no strong, clear peak between 0.5 and 5 eV, but rises to 69 μm² per μm³ by 5 eV. The sphere's plasmon needs ε₁ near −3.5 and a small ε₂.", "From 0.59 eV to 0.83 eV the crystal is hyperbolic: ε₁ is negative for one polarisation and positive for another, and in both larger in size than ε₂. The loss matters least at 0.68 eV, where ε is −41 + 17i along a, 24 + 20i along b and 27 + 20i along c. Its lower end is set by the positive ε₁, and just beyond it ε is 18 + 19i along c. Its upper end is set by the negative ε₁, and just beyond it ε is −18 + 18i along a."]}, "run_times": {"this_property": ["r²SCAN single point with independent-particle optics (9 atoms, 360 k-points, 90-point k-mesh for the optics, 142 bands, k·p interpolation between the k-points): 2.0 min on 4 vCPUs (AMD EPYC)."]}}